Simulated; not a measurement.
{"formula": "Ag2CoTi2S6", "space_group": "C2/m", "property": "refractive index and optical absorption", "method": {"name": "r²SCAN by independent particles, moved to HSE06's gap, without excitons, local fields, phonons or spin–orbit coupling", "program": "dft", "known_error": "In our test on pyrite, in which so large a shift was set by d levels, this method put the edge of absorption over 1 eV too high."}, "notes": ["HSE06 can hold up moments and open a false gap in a compound that is really a metal, as many with one d electron or a mixed valence are.", "The onsets share the error of HSE06's gap. In our tests on 44 magnetic insulators of 3d metals, HSE06 missed the measured gap, mostly an edge of absorption, by 0.7 eV on average, and was usually too wide.", "The remaining notes are on the crystal's structure and ground state.", "r²SCAN can choose the wrong magnetic order, or give one to a crystal that really has none."], "caution": "Some of these results are doubtful; see the notes after them.", "structure": {"cell": {"a": 5.884, "b": 10.367, "c": 7.259, "beta": 96.84}, "sites": [["Ag", "4g", 0, 0.1488, 0], ["Co", "2c", 0, 0, 0.5], ["Ti", "4h", 0, 0.3527, 0.5], ["S", "4i", 0.3417, 0, 0.7015], ["S", "8j", 0.1252, 0.1606, 0.322]], "relaxed_in": "r²SCAN", "starting_structure": "a calculated one from the Alexandria database"}, "values": {"refractive_index_at_long_wavelengths": 3.05, "electronic_permittivity": 9.32, "refractive_index_at_589_nm": 3.57, "refractive_index_at_589_nm_by_polarisation": {"at 13° from c": 3.05, "at 13° from b": 3.35, "nearly perpendicular to the bc plane": 4.22}, "birefringence_at_long_wavelengths": 0.444, "birefringence_at_589_nm": 1.177, "abbe_number": null, "onset_of_direct_absorption_at_1_per_μm_eV": 1.57, "onset_above_band_gap_eV": 0.21, "onset_of_direct_absorption_at_10_per_μm_eV": 1.75, "direct_absorption_at_589_nm_per_μm": 13, "efficiency_of_an_ideal_solar_cell_0.5_μm_thick_by_direct_absorption_percent": 26.3}, "ground_state": {"method": "r²SCAN", "program": "dft", "energy_above_hull_meV_per_atom": 70, "magnetic_order": "antiferromagnetic"}, "notes_on_the_results": {"notes": ["The shift to HSE06's gap, of 0.93 eV, is probably set by d or f levels. It would then be false for the other transitions, and this spectrum far from the real one.", "Every transition is moved up by 0.93 eV, which makes the least direct gap 1.51 eV, as in HSE06. The band gap in HSE06 is 1.36 eV, and without phonons nothing is absorbed between the two.", "The transition across r²SCAN's least direct gap is forbidden or nearly so: its Kane energy 2|p|²/m is under 0.01 eV. The first transition at that point whose mean Kane energy is 1 eV or more lies 2.05 eV higher.", "The polarisations' onsets lie close together: their spread, from where one reaches 1 per μm to where all do, is 0.03 eV.", "Up to 9 eV, the mean ε₂, smoothed by 0.1 eV, has peaks of 8.5 at 2.6 eV, 9.2 at 3.6 eV and 9.2 at 5.1 eV.", "Light of 589 nm lies above the direct gap, so the index there is the real part of a complex one, which we haven't tested and which can change fast with the wavelength. The mean index rises by 0.0397 from 656 to 486 nm, for an Abbe number of 64.6, which doesn't count, since the crystal absorbs at or near those wavelengths.", "Sunlight (AM1.5G) offers 34.4 mA/cm² above the band gap of 1.36 eV, of which a film 500 nm thick on a mirror, with no reflection at its front, absorbs 27.1 by direct transitions. With only the radiative loss of a perfect absorber with that gap, a film's efficiency would be 26.3%. That is as uncertain as the absorption near the edge.", "The shift exceeds the gap that it corrects, so the strength of the absorption near the edge is uncertain. Where that absorption is strong, the index is uncertain too, even at long wavelengths. In a magnet one shift for all transitions is crude, and those within an ion's own shell, which colour many such crystals, are missing.", "If this gap lies between the filled and the empty d levels of Co, HSE06 may overstate it, since in pyrite it sets such levels over 1 eV farther apart than GW does (Zhang and Jiang, 2021, Front. Chem. 9, 747972). The onsets would then be too high, and the index too low.", "The remaining notes are on the crystal's structure and ground state.", "Without a U, the gap in r²SCAN of a compound with moments on an open d shell can be several times too narrow."]}, "run_times": {"this_property": ["HSE06 single point with band energies (22 atoms, 18 k-points, bands at 9 k-points, spin-polarised): 87 s on 16 vCPUs (AMD EPYC).", "r²SCAN single point with independent-particle optics (22 atoms, 96 k-points, 230 bands, k·p interpolation between the k-points, spin-polarised): 3.1 min on 16 vCPUs (AMD EPYC).", "r²SCAN single point with independent-particle optics (22 atoms, 96 k-points, 1 k-point for the optics, 61 empty bands, spin-polarised): 2.6 min on 16 vCPUs (AMD EPYC).", "Together these used 1.9 vCPU-hours."]}}